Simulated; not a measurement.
{"formula": "Ta4GeB", "space_group": "P4/mcc", "property": "Bader charges", "method": {"name": "r²SCAN, with Bader's analysis of the density", "program": "our DFT code", "known_error": "In our tests on over 100 crystals, our DFT code's and VASP's mean charges of an element differed by 0.01 e in the median, and by about 0.3 e at most, in perchlorates, where our DFT code's match a calculation with all the electrons."}, "notes": ["A Bader charge is not an oxidation state: in a salt it's usually smaller, and in an alloy it also counts how the atoms share the space.", "Our own script averages the atoms' charges, and gives any maximum of the density on a bond between two like atoms of a non-metal or metalloid to those atoms.", "Electrons between the atoms, as in an electride, count as an atom's unless the density has a maximum there.", "The values leave out spin–orbit coupling."], "structure": {"cell": {"a": 6.006, "c": 5.033}, "sites": [["Ta", "8m", 0.1838, 0.3568, 0], ["Ge", "2a", 0, 0, 0.25], ["B", "2c", 0.5, 0.5, 0.25]], "relaxed_in": "r²SCAN", "starting_structure": "a calculated one from the Alexandria database"}, "values": {"mean_charges_e": {"Ta": 0.68, "Ge": -1.17, "B": -1.55}, "mean_basin_volumes_Å3": {"Ta": 15.6, "Ge": 17.0, "B": 11.2}}, "ground_state": {"method": "r²SCAN", "program": "our DFT code", "energy_above_hull_meV_per_atom": 25, "magnetic_order": "none"}, "run_times": {"this_property": ["Our DFT code, r²SCAN single point with Bader charges (12 atoms, 448 k-points): 51 s on 4 vCPUs (AMD EPYC)."]}}